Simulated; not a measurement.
{"formula": "K2AmP4O12", "space_group": "I-4", "property": "effective masses", "method": {"name": "r²SCAN without spin–orbit coupling or phonons, as the bare bands' conductivity masses, averaged over each edge's carriers at 300 K", "program": "The DFT code and BoltzTraP2 26.3.1"}, "notes": ["A carrier's mass is the harmonic mean over directions.", "The distance to the next band is the least at one k-point, among the states within 0.1 eV of the edge.", "A density-of-states mass is that of one band with both spins which would hold as many carriers.", "The moments are held in their order, which a real crystal may have lost at 300 K. Another order, even of nearly the same energy, can halve or double a heavy mass.", "Values are capped at 50 mₑ. A heavier mass is only rough, and the interpolation's noise can make it far too light.", "In reality an actinide's 5f bands are much changed by spin–orbit coupling and by correlation, which are left out, so the figures for any edge that is made of them are only a rough guide.", "The remaining notes are on the crystal's structure and ground state.", "Nearly all the compounds of Am from which the hull is built are copies of like elements' compounds, so a missing competing phase is likelier than usual.", "A partly filled 5f shell has several states in r²SCAN, and a calculation can end in one that is up to 0.1 eV per atom above the lowest, with another gap and another ranking of the magnetic orders. In our tests against measurement, r²SCAN bound trivalent americium too weakly, by about 0.8 eV for each Am atom, and tetravalent by 0.4. So it can make americium divalent where it really isn't.", "The ground state's moments on americium are the spins alone, without the orbital moments that spin–orbit coupling brings. In trivalent americium, the usual kind, the orbital moment cancels the spin, so americium may really have no moment.", "r²SCAN puts the filled 5f levels of americium too high and the empty ones too low, so the real gap may be much wider than r²SCAN's, as it was by 1.5 to 2 eV in our tests of three dioxides.", "The ground state's two gaps alone don't show whether spin–orbit coupling has inverted the bands.", "With spin–orbit coupling a gap in r²SCAN is usually too narrow, unless the bands are inverted, so it needn't be nearer the real one than the gap without.", "r²SCAN can choose the wrong magnetic order, or give one to a crystal that really has none."], "caution": "Some of these results are doubtful; see the notes after them.", "values": {"electron_mass_mₑ": 0.52, "electron_masses_by_direction_mₑ": {"in the ab plane": 0.5, "along c": 0.54}, "electron_density_of_states_mass_mₑ": 0.33, "effective_density_of_conduction_states_at_300_K_per_cm3": 4.7e+18, "conduction_bottom_at": "Γ", "distance_to_the_next_conduction_band_of_its_spin_eV": 1.4, "distance_to_the_conduction_bottom_of_the_other_spin_eV": 0.1, "hole_mass_mₑ": "over 50", "hole_masses_by_direction_mₑ": {"in the ab plane": "over 50", "along c": "over 50"}, "hole_density_of_states_mass_mₑ": 22, "effective_density_of_valence_states_at_300_K_per_cm3": 2.5e+21, "valence_top_at": "Γ", "distance_to_the_next_valence_band_of_its_spin_eV": 0.03, "distance_to_the_valence_top_of_the_other_spin_eV": "over 3"}, "structure": {"cell": {"a": 7.423, "c": 10.235}, "sites": [["K", "4e", 0, 0, 0.1734], ["Am", "2c", 0, 0.5, 0.25], ["P", "8g", 0.1574, 0.221, 0.5344], ["O", "8g", 0.0554, 0.8036, 0.5638], ["O", "8g", 0.1108, 0.6927, 0.0396], ["O", "8g", 0.1905, 0.7547, 0.3364]], "relaxed_in": "r²SCAN", "starting_structure": "a guess, made by putting other elements into another crystal's structure, with its cell estimated from like compounds, by learned potentials and a fit to DFT's volumes"}, "ground_state": {"method": "r²SCAN", "program": "dft", "energy_above_hull_meV_per_atom": 42, "magnetic_order": "ferromagnetic", "kind_of_order_is_decided_in_this_method": false}, "notes_on_the_results": {"notes": ["Spin–orbit coupling, which is left out, takes much of r²SCAN's gap, so the real masses may be far from these, and even several times lighter.", "Holes, whose edge lies at Γ: 180 mₑ in the ab plane and 120 along c, with a harmonic mean of 150. Their density-of-states mass, that of one band with both spins which would hold as many carriers as all their valleys do, is 21.7 mₑ. At the edge's own wavevector, the next band of its spin lies 0.09 eV lower. Among the states within 0.1 eV of the edge, that vertical distance falls to about 0.03 eV. The other spin's edge lies about 5.72 eV lower.", "The gap of these bands, 0.68 eV, is well under HSE06's, 2.03, so their edges may be other states than the real ones, or have other shapes.", "The remaining notes are on the crystal's structure and ground state.", "The magnetic order is undecided, since the lowest states are too close to rank with confidence. The spins lie 7.3 Å or more apart and hardly couple, so they would be paramagnetic at all but the lowest temperatures.", "The gap depends on the order: in r²SCAN and on the same k-points, another state, with opposed spins and no net moment, has a gap that is 0.05 eV wider."], "on_the_method": {"known_error": "We have no test on magnets or on bands as narrow as its holes', whose masses depend strongly on the functional, and whose real carriers often hop as small polarons."}}, "run_times": {"this_property": ["r²SCAN single point with band energies, 6 runs (19 atoms, 128 k-points, spin-polarised): from 28 s (bands at 62 k-points) to 2.8 min (bands at 320 k-points) on 16 vCPUs, summing to 7.5 min.", "BoltzTraP2, band interpolation and Boltzmann transport (19 atoms, 9 bands, 141 irreducible k-points): 5 s on 4 vCPUs (Intel Xeon).", "Together these used 2.0 vCPU-hours."]}}